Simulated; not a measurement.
{"formula": "Fr2MgF4", "space_group": "I4/mmm", "property": "electric field gradients and quadrupole couplings", "method": {"name": "r²SCAN", "program": "dft", "known_error": "In our tests on 74 crystals, 83 quadrupole couplings of various elements lay typically 10% from the measured ones, and within 25% four times in five, though small ones can be far off."}, "notes": ["The gradients are for atoms at rest. Vzz is the tensor's principal value of largest size. A coupling is the size of eQVzz/h, for the isotope's tabulated quadrupole moment Q (Stone, IAEA, INDC(NDS)-0833, 2021). A site's number counts its element's sites in the structure's order.", "We haven't compared a gradient at Fr with measurement, so the known error doesn't cover it.", "The values leave out spin–orbit coupling.", "The remaining notes are on the crystal's structure and ground state.", "Rough estimates, from structures that learned potentials relaxed, put some other structures of this formula higher, and DFT didn't calculate them.", "Nearly all the compounds of Fr from which the hull is built are copies of like elements' compounds, so a missing competing phase is likelier than usual.", "The gap of a halide in r²SCAN is typically 25 to 35% too narrow, by our tests.", "With spin–orbit coupling a gap in r²SCAN is usually too narrow, so it needn't be nearer the real one than the gap without."], "structure": {"cell": {"a": 4.232, "c": 15.275}, "sites": [["Fr", "4e", 0, 0, 0.3502], ["Mg", "2a", 0, 0, 0], ["F", "4c", 0, 0.5, 0], ["F", "4e", 0, 0, 0.128]], "relaxed_in": "r²SCAN", "starting_structure": "a guess, made by putting other elements into another crystal's structure, with its cell estimated from like compounds, by learned potentials and a fit to DFT's volumes"}, "values": {"sites": {"Fr": {"Vzz_1e21_V_per_m2": 11.2, "asymmetry": 0.0}, "Mg": {"Vzz_1e21_V_per_m2": -2.14, "asymmetry": 0.0, "Vzz_axis": "along c (towards a neighbouring F)", "isotope": "25Mg", "quadrupole_coupling_size_MHz": 10.3, "highest_NQR_line_MHz": 3.09}, "F1": {"Vzz_1e21_V_per_m2": 5.12, "asymmetry": 0.09}, "F2": {"Vzz_1e21_V_per_m2": 3.13, "asymmetry": 0.0}}}, "ground_state": {"method": "r²SCAN", "program": "dft", "energy_above_hull_meV_per_atom": 4, "magnetic_order": "none"}, "run_times": {"this_property": ["r²SCAN single point with electric field gradients (7 atoms, 400 k-points): 7 s on 4 vCPUs (AMD EPYC)."]}}